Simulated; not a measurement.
{"formula": "YAgGa6", "space_group": "P4/mmm", "property": "electric field gradients and quadrupole couplings", "method": {"name": "r²SCAN", "program": "dft", "known_error": "In our tests on 74 crystals, 83 quadrupole couplings of various elements lay typically 10% from the measured ones, and within 25% four times in five, though small ones can be far off."}, "notes": ["The gradients are for atoms at rest. Vzz is the tensor's principal value of largest size. A coupling is the size of eQVzz/h, for the isotope's tabulated quadrupole moment Q (Stone, IAEA, INDC(NDS)-0833, 2021). A site's number counts its element's sites in the structure's order."], "caution": "Some of these results are doubtful; see the notes after them.", "structure": {"cell": {"a": 4.491, "c": 7.578}, "sites": [["Y", "1a", 0, 0, 0], ["Ag", "1b", 0, 0, 0.5], ["Ga", "2h", 0.5, 0.5, 0.157], ["Ga", "4i", 0, 0.5, 0.3212]], "relaxed_in": "r²SCAN", "starting_structure": "a calculated one from the Alexandria database"}, "values": {"sites": {"Y": {"Vzz_1e21_V_per_m2": -0.61, "asymmetry": 0.0}, "Ag": {"Vzz_1e21_V_per_m2": 3.48, "asymmetry": 0.0}, "Ga1": {"Vzz_1e21_V_per_m2": -4.73, "asymmetry": 0.0, "Vzz_axis": "along c (towards a neighbouring Ga)", "isotope": "69Ga", "quadrupole_coupling_size_MHz": 19.6, "highest_NQR_line_MHz": 9.78}, "Ga2": {"Vzz_1e21_V_per_m2": -4.01, "asymmetry": 0.67, "Vzz_axis": "along c (towards a neighbouring Ga)", "isotope": "69Ga", "quadrupole_coupling_size_MHz": 16.6, "highest_NQR_line_MHz": 8.89}}}, "ground_state": {"method": "r²SCAN", "program": "dft", "energy_above_hull_meV_per_atom": 56, "magnetic_order": "none"}, "notes_on_the_results": {"notes": ["By Löwdin's projections, Ga1's p orbital along the axis of Vzz holds 0.80 electrons, and the two across it 0.77 each on average; Ga2's p orbital along the axis of Vzz holds 0.77 electrons, and the two across it 0.68 each on average. These counts move charge from anions to cations, so they compare only between sites with like neighbours, and to about 0.03 electron. In our tests an imbalance of under 0.2 electron followed the gradient poorly.", "At Y and Ag, a coarser mesh of k-points may change the gradient by up to a quarter, or by 0.04 × 10²¹ V/m² where it is small."]}, "run_times": {"this_property": ["r²SCAN single point with electric field gradients (8 atoms, 2,592 k-points): 15 s on 16 vCPUs (AMD EPYC).", "r²SCAN single point with electric field gradients (8 atoms, 1,210 k-points): 27 s on 4 vCPUs (AMD EPYC).", "r²SCAN single point (8 atoms, 576 k-points): 30 s on 4 vCPUs (AMD EPYC).", "Together these used 7.8 vCPU-minutes."]}}